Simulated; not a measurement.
{"fragment": "SiICH3", "formula": "SiCH3I", "face": "NbSi₂(10-12)", "about": "Part of a network of reactions for the thermal atomic layer deposition of NbSi2 on itself. The slab was cut from the crystal at rev-vdW-DF2's lattice (a = 4.810, c = 6.607 Å), and is 7.6 Å thick, with its lowest 52% of atoms held and Si outermost. In rev-vdW-DF2 it had the lowest surface energy, by only 1 to 3%, of 24 endings of 6 low-index faces that aren't polar, each in its smallest cell, at chemical potentials midway between those of the film's equilibria with its two neighbouring solids. In rev-vdW-DF2's tests of this slab with Cl, CO and an adatom, a finer k-mesh than the energies' moved an energy of adsorption by up to 0.006 eV (0.5%), a wider cell (where the site was the same) by 0.01 eV (1.0%), and more held layers by 0.03 eV (2.5%), where the percentages are of those energies' mean size.", "method": "Plane-wave PAW DFT. rev-vdW-DF2 made the structures and vibrations, from starts that learned potentials proposed, and r²SCAN+rVV10, optB88-vdW and RPBE are single points on those structures. optB88-vdW is close kin to rev-vdW-DF2, so their agreement shows little, and RPBE has no dispersion, so it binds large fragments too weakly. A star marks what is adsorbed. Each fragment is alone in its cell on a clean face, where a film that grows is crowded and rough. Energies are electronic, with no zero-point energy unless they say so. The slab is Nb27Si60, with its lowest 45 atoms held, in a cell of 1.53 nm² by 25 Å, with a dipole correction. Its k-mesh is 2×2 shifted for structures and 3×3 shifted for energies, which are extrapolated from a Gaussian smearing of 0.2 eV. Each energy had a search for lower electronic states. rev-vdW-DF2's also tested for a magnet, and the other methods have spin only where it found one. Free molecules and solids were relaxed in rev-vdW-DF2 too, in cells and meshes of their own, and each method has one cutoff for them and the slab. Atoms count as bonded within 1.22 times the sum of their covalent radii plus 0.1 Å, and hollows of different stacking aren't told apart. Wavenumbers are with the slab held still, so by the reduced mass the stretch of a bond to one of its atoms is too low, by up to about half where that atom is much the lighter.", "search": "The learned potential PET-MAD relaxed 112 starts, which were made by docking it at random sites. It then tried 64 changes to the lowest. Another learned potential relaxed 144 more starts. DFT relaxed 5 of the proposed structures.", "known_errors": ["Against 9 binding energies of H, O and small molecules on Ru, Rh and Ir, derived from measurements, the mean absolute error was 0.33 eV (29% of the mean size) in rev-vdW-DF2, 0.49 (43%) in r²SCAN+rVV10, 0.33 (29%) in optB88-vdW and 0.29 (25%) in RPBE. In rev-vdW-DF2, all of them were too strong. RPBE's error is mostly that of NH₃ and two alkanes, which it binds too weakly or not at all. In rev-vdW-DF2, 7 differences between them of over 0.2 eV (0.61 on average) were 25% off, and 100% had the right sign. So rev-vdW-DF2 missed our pass mark (0.2 eV and 25%, with differences under 50% off and 85% right in sign). Trends between faces are barely tested. No measured case had a halogen, a precursor or a large ligand, or was on Mo or a compound.", "A random 75 early fragments were searched again, about three times as hard and from another seed. In rev-vdW-DF2 that found a state over 0.1 eV lower (3% of a mean formation energy) in 6 of them, by at most 0.8 eV. The larger ones among them had had about 50 to 65 starts on PET-MAD, where later ones have 112."], "first_starts_that_became_something_else_on_PET-MAD": {"SiCH3* + I*": 41}, "formation_energy_eV": {"reaction": "CH4(g) + SiH4(g) + HI(g) → SiICH3* + 3 H2(g)", "rev-vdW-DF2": -1.36, "r²SCAN+rVV10": -1.37, "optB88-vdW": -1.25, "RPBE": -0.37, "range": "1.00 eV, 92% of their mean size (0.12 eV without RPBE)", "signs": "agree"}, "in_rev-vdW-DF2": {"bonded": "Si to 2 Nb and 1 Si; I to 1 Nb and 1 Si", "bonds_to_the_slab_Å": {"Si5–Si(s)": [2.37], "Si5–Nb(s)": [2.47, 3.3], "I6–Si(s)": [2.73], "I6–Nb(s)": [3.04]}, "own_bonds_Å": {"C1–H2": 1.1, "C1–H3": 1.1, "C1–H4": 1.1, "C1–Si5": 1.89, "Si5–I6": 2.9}, "bader_charge_e": -0.25, "bader_charges_e": {"C1": -0.71, "H2": 0.03, "H3": 0.04, "H4": 0.04, "Si5": 0.73, "I6": -0.37}, "work_function_eV": {"clean": 4.98, "with_it": 4.39}, "d_band_centre_of_the_bonded_atoms_when_clean_eV": 0.62, "largest_move_of_a_slab_atom_Å": 0.2, "wavenumbers_cm-1": "36 50 75 87 107 143 169 192 267 682 746 751 1213 1388 1394 2942 3021 3043", "poses_and_their_eV_above_it_on_the_structures_mesh": [["Si to 2 Nb and 1 Si; I to 1 Nb and 1 Si", 0.0], ["Si to 1 Nb and 1 Si; I to 1 Nb and 1 Si", 0.01], ["Si to 1 Nb and 1 Si; I to 1 Si", 0.17]], "structure_Å": "C1 0.00 0.00 3.01; H2 -0.98 -0.15 3.49; H3 0.23 1.08 3.00; H4 0.77 -0.53 3.59; Si5 -0.08 -0.57 1.22; I6 -0.27 -3.34 2.09; Nb(s) -0.53 -0.17 -1.18; Nb(s) 0.90 -3.08 -0.70; Si(s) 1.99 -0.67 0.06; Si(s) -1.47 -4.34 -0.14"}, "doubts": ["Some of these results are doubtful; see the notes after them."], "notes_on_the_results": {"doubts": ["In DFT 2 of its 5 starts didn't stay whole, and the lowest of those became SiCH3* + I*, so this minimum may be a high and short-lived one, whose energy is no guide to how strongly the face binds it."]}, "run_times": ["a search for a fragment's poses with the learned potential PET-MAD (93 atoms): 432 s on 16 vCPUs (AMD EPYC).", "relaxations with a learned potential, and not DFT (93 atoms): 24 s on one shared H100.", "rev-vdW-DF2 relaxation of a slab, 6 runs (87 to 93 atoms): 33 to 333 s each on 16 vCPUs (AMD EPYC).", "rev-vdW-DF2 single point on a slab, with a search for lower electronic states, 4 runs (87 to 93 atoms): 16 to 242 s each on 16 vCPUs (AMD EPYC).", "r²SCAN+rVV10 single point on a slab, with a search for lower electronic states, 2 runs (87 to 93 atoms): 89 to 129 s each on 16 vCPUs (AMD EPYC).", "optB88-vdW single point on a slab, with a search for lower electronic states, 2 runs (87 to 93 atoms): 48 to 62 s each on 16 vCPUs (AMD EPYC).", "RPBE single point on a slab, with a search for lower electronic states, 2 runs (87 to 93 atoms): 24 to 36 s each on 16 vCPUs (AMD EPYC).", "rev-vdW-DF2 force constants of an adsorbate by finite differences in the DFT code (93 atoms): 1,800 s on 16 vCPUs (Intel Xeon)."]}